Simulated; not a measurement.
{"formula": "SrCl2·6H2O", "space_group": "P321", "property": "spin–orbit splittings at the band edges", "method": {"name": "r²SCAN with spin–orbit coupling", "program": "dft", "known_error": "In our tests on 11 semiconductors with no atom heavier than tellurium, r²SCAN's split-off energies were typically 5% under the measured ones (in Carrier and Wei, arXiv:cond-mat/0403409), while its gaps are usually too narrow, and its spin splittings have had only one test against measurement (Sakano et al., arXiv:1205.3005)."}, "notes": ["The bands, and so the gap, were made self-consistent with spin–orbit coupling, with no atom moved.", "The remaining notes are on the crystal's structure and ground state.", "The gap in r²SCAN+rVV10 is typically 20 to 30% too narrow, by our tests."], "structure": {"cell": {"a": 7.886, "c": 4.013}, "sites": [["Sr", "1a", 0, 0, 0], ["O", "3e", 0.3245, 0, 0], ["O", "3f", 0.7768, 0, 0.5], ["H", "6g", 0.0981, 0.4472, 0.0998], ["H", "6g", 0.1129, 0.7576, 0.5185], ["Cl", "2d", "1/3", "2/3", 0.4273]], "relaxed_in": "r²SCAN+rVV10", "starting_structure": "a measured one from the Crystallography Open Database"}, "values": {"r²SCAN_gap_without_the_coupling_eV": 5.62, "r²SCAN_gap_with_the_coupling_eV": 5.61, "valence_top_at": "Γ", "conduction_bottom_at": "Γ", "valence_spin_splitting_meV": 0, "valence_spin_splitting_coefficient_α_eV_Å": "under 0.05", "conduction_spin_splitting_meV": 0, "conduction_spin_splitting_coefficient_α_eV_Å": "under 0.05"}, "ground_state": {"method": "r²SCAN+rVV10", "program": "dft", "energy_above_hull_meV_per_atom": 0, "magnetic_order": "none"}, "notes_on_the_results": {"notes": ["Without the coupling, neither edge is a threefold level that lies clear of the other bands, so no split-off energy is given.", "Spins at the valence edge: the band's two branches lie within 1 meV of each other. Near Γ they have no splitting that is linear in k, or one with a coefficient under 0.05 eV Å.", "Spins at the conduction edge: the band's two branches lie within 1 meV of each other. Near Γ they have no splitting that is linear in k, or one with a coefficient under 0.05 eV Å."]}, "run_times": {"this_property": ["r²SCAN single point, 2 runs (21 atoms): 9 s (45 k-points) and 10 s (243 k-points) on 4 vCPUs (AMD EPYC).", "r²SCAN single point with band energies (21 atoms, 45 k-points, bands at 54 k-points): 6 s on 16 vCPUs (AMD EPYC).", "r²SCAN single point with band energies (21 atoms, 45 k-points, bands at 3 k-points): 5 s on 4 vCPUs (AMD EPYC).", "r²SCAN+SOC single point with band energies (21 atoms, 45 k-points, with a search for the band edges over many further k-points): 21 s on 16 vCPUs (AMD EPYC).", "Together these used 8.8 vCPU-minutes."]}}